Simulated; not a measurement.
{"material": "amorphous Hf₇₇Al₁₂Ti₁₁ oxide", "nominal_atomic_percent": {"Al": 4.08, "Hf": 26.19, "O": 65.99, "Ti": 3.74}, "how_its_cells_were_made": "The learned potential PET-MAD-S 1.6 cooled 6 melts of about 100 atoms (starting temperature 4100 to 4500 K) at 91 to 99 K/ps, with its pressure corrected to DFT's, to 45% of their starting temperature, and then to 300 K in a few ps. VASP, in r²SCAN+rVV10 without spin, then relaxed each glass's atoms and volume at 0 K. Springs kept the hot anions from pairing. So fast a quench leaves more disorder than a real glass has, and the composition may really crystallise or unmix.", "cell": "Number 1 of 6. One cell's values scatter about the glass's.", "atoms_in_the_cell": {"Al": 4, "Hf": 26, "O": 66, "Ti": 4}, "structure": {"method": "A learned potential's quench, last relaxed in r²SCAN+rVV10 by our DFT code.", "cubic_cell_side_angstrom": 10.759, "positions_angstrom": {"Al": [[10.08, 5.75, 0.02], [3.43, 7.02, 6.39], [8.07, 7.38, 8.95], [5.97, 6.66, 4.27]], "Hf": [[5.74, 5.78, 7.65], [0.13, 8.25, 9.35], [5.35, 10.38, 2.61], [1.68, 5.61, 1.85], [8.47, 3.85, 8.93], [0.54, 5.42, 7.3], [2.95, 6.31, 9.64], [5.3, 1.88, 10.69], [5.16, 9.46, 9.71], [7.7, 3.87, 5.38], [10.14, 0.52, 8.39], [8.01, 1.36, 2.97], [10.4, 2.39, 0.28], [2.29, 2.31, 2.12], [10.12, 9.65, 3.38], [7.83, 10.2, 0.25], [10.45, 2.27, 5.1], [4.96, 9.85, 6.01], [1.76, 10.33, 6.46], [8.66, 7.84, 5.99], [9.79, 5.85, 3.76], [2.24, 4.18, 4.81], [2.58, 8.87, 3.65], [5.01, 3.59, 3.05], [4.68, 2.26, 6.69], [4.7, 7.29, 1.62]], "O": [[5.96, 0.87, 6.32], [8.37, 0.29, 7.56], [5.04, 6.55, 5.77], [5.51, 8.14, 3.41], [1.07, 6.37, 10.71], [8.91, 1.54, 1.14], [7.09, 8.71, 9.57], [3.43, 5.76, 0.8], [9.67, 10.07, 9.96], [3.29, 0.83, 6.42], [2.35, 5.72, 6.1], [3.59, 9.33, 1.92], [9.34, 2.1, 9.3], [0.83, 3.67, 6.18], [9.3, 4.13, 0.11], [1.08, 9.32, 2.3], [9.41, 8.13, 7.85], [9.42, 7.8, 3.93], [4.03, 10.25, 4.22], [4.06, 6.89, 7.98], [2.98, 4.14, 2.83], [4.09, 3.34, 5.08], [1.21, 0.94, 1.13], [10.08, 6.27, 5.92], [1.39, 7.06, 8.23], [1.03, 9.71, 4.75], [8.88, 3.71, 6.95], [8.36, 1.8, 5.23], [5.24, 5.54, 3.15], [9.4, 3.88, 4.18], [3.9, 0.13, 10.68], [6.7, 3.17, 9.74], [6.09, 3.97, 6.76], [6.4, 0.41, 9.82], [2.12, 4.5, 8.77], [7.3, 6.95, 7.29], [9.3, 7.27, 10.28], [6.49, 0.98, 1.51], [8.61, 9.96, 2.1], [7.3, 5.63, 9.24], [4.15, 7.86, 10.43], [1.41, 2.4, 3.98], [2.83, 7.05, 2.93], [3.27, 2.74, 0.23], [4.16, 1.63, 2.5], [6.8, 3.01, 3.71], [4.18, 2.3, 8.62], [3.06, 8.62, 5.82], [9.98, 0.94, 3.57], [1.03, 1.8, 9.36], [7.6, 5.95, 4.71], [4.49, 9.61, 7.88], [9.21, 9.77, 5.37], [10.26, 5.95, 1.83], [6.02, 9.23, 1.05], [6.82, 0.06, 3.93], [10.07, 5.24, 8.85], [6.82, 9.11, 5.97], [0.29, 1.0, 6.54], [0.97, 5.42, 3.81], [6.29, 6.33, 0.88], [0.81, 9.78, 8.08], [5.58, 3.59, 1.14], [0.97, 3.66, 1.23], [4.74, 5.08, 9.39], [1.68, 9.03, 10.38]], "Ti": [[7.8, 0.08, 5.92], [2.27, 10.14, 0.78], [2.54, 2.83, 9.36], [6.07, 4.89, 10.62]]}}, "density": {"method": "The volume that VASP's r²SCAN+rVV10 gave after the learned potential's quench.", "known_error": "It was 4% from the measured density (root mean square) in 45 oxide glasses and dense films.", "g_per_cm3": 7.99}, "thermal_conductivity": {"method": "Calculated by the harmonic theory of Allen and Feldman, in r²SCAN+rVV10 without spin, by our plane-wave PAW DFT code. That relaxed the cell's atoms again at its volume, to 0.003 eV/Å, and found its force constants by perturbation theory, at 500 eV and Γ. They were interpolated to 4×4×4 wavevectors, with the long-ranged forces of the Born charges. A mode's diffusivity sums its couplings to the others by the heat flux, and we gave that sum's delta function a Gaussian's standard deviation of 1.2 meV, which is four spacings of the lower half of the modes. The modes have Bose–Einstein statistics, and the structure is frozen at every temperature. Anharmonicity, the long free paths of sound waves, any electrons' heat and a film's interfaces are left out.", "known_error": "It usually reads low, and it failed its check on films. For about 55 bulk oxide glasses at room temperature, it gave a median 0.8 of the measured value, and 0.65 to 1.1 for eight in ten. About a quarter of those were measured as diffusivities, which we multiplied by our own heat capacities. For 19 oxide and nitride films the median was 0.8 too, but that range was 0.5 to 1.6, and it predicted the changes between one laboratory's films no better than assuming none. In–Zn and In–Ga–Zn oxides read 0.45 to 0.75, and no oxide of Hf or Zr could be checked. Other temperatures are nearly unchecked, and the cold values can be much lower still, as Si₃N₄'s was at 100 K.", "at_300_k_w_per_m_k": 0.821, "along_x_y_and_z_at_300_k_w_per_m_k": [0.828, 0.756, 0.879], "by_temperature_w_per_m_k": {"100 K": 0.39, "150 K": 0.544, "200 K": 0.664, "250 K": 0.755, "300 K": 0.821, "400 K": 0.907, "500 K": 0.955, "600 K": 0.985}}, "dielectric_response": {"method": "Perturbation theory in r²SCAN+rVV10 by our DFT code, on a shifted 2×2×2 mesh, with the ions' part from the harmonic modes at Γ. One soft mode can dominate that part in a cell.", "known_error": "These weren't themselves checked against measurements. In 356 oxide cells both constants were a median 2% above those of a method in VASP, whose static constant erred by about 25% against measured oxides. That one was 1.6 to 1.8 times too high for five of nine films with much La or Zr, and only 0.4 to 0.6 of the four highest measured constants, those of Nb₂O₅, SrTa₂O₆, LaLuO₃ and a bismuth borate.", "electronic_dielectric_constant": 4.19, "static_dielectric_constant": 17.2, "mean_born_charges_e": {"Al": 3.05, "Hf": 5.0, "O": -2.43, "Ti": 4.49}}, "run_times": ["r²SCAN+rVV10 relaxation, perturbation theory with a field and Allen–Feldman sums in our DFT code (100 atoms): 812 s on 16 vCPUs (AMD EPYC)."]}